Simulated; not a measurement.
{"formula": "Ba3Ag2Sn7", "space_group": "Cmmm", "property": "Bader charges", "method": {"name": "r²SCAN, with Bader's analysis of the density", "program": "our DFT code", "known_error": "In our tests on over 100 crystals, our DFT code's and VASP's mean charges of an element differed by 0.01 e in the median, and by about 0.3 e at most, in perchlorates, where our DFT code's match a calculation with all the electrons."}, "notes": ["Sites are numbered by element in the order of the structure's list, and are given only where an element's atoms differ by 0.05 e or more.", "A Bader charge is not an oxidation state: in a salt it's usually smaller, and in an alloy it also counts how the atoms share the space.", "Our own script averages the atoms' charges, and gives any maximum of the density on a bond between two like atoms of a non-metal or metalloid to those atoms.", "Electrons between the atoms, as in an electride, count as an atom's unless the density has a maximum there.", "The values leave out spin–orbit coupling."], "values": {"mean_charges_e": {"Ba": 1.22, "Ag": -0.54, "Sn": -0.37}, "charges_of_unlike_sites_e": {"Ba1": 1.12, "Ba2": 1.27, "Sn1": -0.22, "Sn2": -0.64, "Sn3": -0.28, "Sn4": -0.27}, "mean_basin_volumes_Å3": {"Ba": 28.0, "Ag": 24.9, "Sn": 32.7}}, "structure": {"cell": {"a": 4.853, "b": 29.986, "c": 4.993}, "sites": [["Ba", "2a", 0, 0, 0], ["Ba", "4j", 0, 0.319, 0.5], ["Ag", "4i", 0, 0.1314, 0], ["Sn", "2c", 0.5, 0, 0.5], ["Sn", "4i", 0, 0.2234, 0], ["Sn", "4i", 0, 0.4162, 0], ["Sn", "4j", 0, 0.0835, 0.5]], "relaxed_in": "r²SCAN", "starting_structure": "a calculated one from the Alexandria database"}, "ground_state": {"method": "r²SCAN", "program": "our DFT code", "energy_above_hull_meV_per_atom": 86, "magnetic_order": "none"}, "run_times": {"this_property": ["Our DFT code, r²SCAN single point with Bader charges (12 atoms, 240 k-points): 25 s on 16 vCPUs (Intel Xeon)."]}}